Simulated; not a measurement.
{"formula": "Ba6IrAg", "space_group": "P-31c", "property": "Bader charges", "method": {"name": "r²SCAN, with Bader's analysis of the density", "program": "our DFT code", "known_error": "In our tests on over 100 crystals, our DFT code's and VASP's mean charges of an element differed by 0.01 e in the median, and by about 0.3 e at most, in perchlorates, where our DFT code's match a calculation with all the electrons."}, "notes": ["A Bader charge is not an oxidation state: in a salt it's usually smaller, and in an alloy it also counts how the atoms share the space.", "Our own script averages the atoms' charges, and gives any maximum of the density on a bond between two like atoms of a non-metal or metalloid to those atoms.", "Electrons between the atoms, as in an electride, count as an atom's unless the density has a maximum there.", "The values leave out spin–orbit coupling.", "The remaining notes are on the crystal's structure and ground state.", "r²SCAN can give a metal moments that are too large, or that the real one lacks, and can choose the wrong order."], "caution": "The crystal's structure or ground state is in some doubt; see the notes after the results.", "values": {"mean_charges_e": {"Ba": 0.67, "Ir": -2.38, "Ag": -1.6}, "mean_basin_volumes_Å3": {"Ba": 50.9, "Ir": 52.2, "Ag": 56.4}, "electrons_outside_the_atoms_per_formula_unit": 0.03}, "structure": {"cell": {"a": 7.923, "c": 15.257}, "sites": [["Ba", "12i", 0.0013, 0.3144, 0.6172], ["Ir", "2b", 0, 0, 0], ["Ag", "2c", "1/3", "2/3", 0.25]], "relaxed_in": "r²SCAN", "starting_structure": "a calculated one from the Alexandria database"}, "ground_state": {"method": "r²SCAN", "program": "our DFT code", "energy_above_hull_meV_per_atom": 23, "magnetic_order": "ferromagnetic", "kind_of_order_is_decided_in_this_method": false}, "notes_on_the_results": {"notes": ["The density has maxima away from the nuclei, whose 0.03 electrons per formula unit belong to no atom.", "The remaining notes are on the crystal's structure and ground state.", "The magnetic order is undecided, since a rougher run with opposed spins, which are slight within the atomic spheres, ended near or below parallel spins and wasn't followed up."]}, "run_times": {"this_property": ["Our DFT code, r²SCAN single point with Bader charges, 2 runs (16 atoms, 150 k-points, spin-polarised): 4.5 to 16 min each on 16 vCPUs (AMD EPYC)."]}}